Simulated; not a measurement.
{"formula": "NaBaZrF7", "space_group": "Pnma", "property": "orbital make-up of the electronic states", "method": {"name": "r²SCAN, with Löwdin's projections of the states", "program": "our DFT code", "known_error": "In our tests on 61 crystals, our DFT code and VASP agreed within 0.05 eV on a centre and 1 point on a share nine times in ten, but another choice of orbitals often changes a share by 10 to 60% of itself, and typically moves a centre by 0.1 eV, or by 0.3 for an early metal's d and 0.7 for a metal's p."}, "notes": ["Our DFT code projects the states on free atoms' orbitals, made orthogonal by Löwdin's method, and our own script averages over energy, so counts and shares are approximate.", "A shell's centre is the mean energy of the middle 80% of its filled states, over all its element's atoms, and its marks are the means around their 10% and 90% points. Its count includes its share of the bonds, so a formally empty shell has one too.", "What a shell has below the lowest energy that is counted, as in the 2s bands of N, O and F, is left out, so its count can be short.", "Energies are from the valence-band top, and states are counted down to −12 eV, or −17 for Ba 5p. A shell may have gaps between its marks, so its centre is a mean and needn't be a level. Weight in a distant band can pull a mark far out, and the centre too.", "The shares of the highest filled and the lowest empty state are means over any states that are degenerate with them. Those within 0.3 eV can differ, since a flatter band nearby can outweigh that state.", "The rest of the states lies in shells that aren't named, such as most elements' outer s, or in no orbital, as between the atoms. Most metals' empty p shells aren't projected on, so their neighbours' counts and shares take in part of that weight.", "The empty d shell of Ba is projected on for the shares, and not for the counts.", "The d shell of Ba is wide enough to take in part of the neighbours' states, so its weight in the filled states can be too high.", "These states are calculated without spin–orbit coupling, which would split Ba 5p.", "The remaining notes are on the crystal's structure and ground state.", "The gap of a halide in r²SCAN is typically 25 to 35% too narrow, by our tests."], "structure": {"cell": {"a": 9.064, "b": 5.539, "c": 11.132}, "sites": [["Na", "4c", 0.136, 0.25, 0.0543], ["Ba", "4c", 0.0278, 0.25, 0.6728], ["Zr", "4c", 0.2517, 0.25, 0.3596], ["F", "4c", 0.0203, 0.25, 0.3293], ["F", "8d", 0.0745, 0.5176, 0.8879], ["F", "8d", 0.1703, 0.0088, 0.4839], ["F", "8d", 0.2222, 0.0033, 0.2235]], "relaxed_in": "r²SCAN", "starting_structure": "a measured one from the Crystallography Open Database"}, "values": {"filled_shells": {"Ba 5p": {"electrons_per_atom": 6.0, "centre_eV": -8.47, "lower_mark_eV": -8.6, "upper_mark_eV": -7.3}, "Zr 4d": {"electrons_per_atom": 1.5, "centre_eV": -2.77, "lower_mark_eV": -3.1, "upper_mark_eV": -2.1}, "F 2p": {"electrons_per_atom": 5.7, "centre_eV": -1.55, "lower_mark_eV": -2.9, "upper_mark_eV": -0.4}}, "shares_within_0.3_eV_of_the_valence_band_top_percent": {"F 2p": 99, "the rest": 1}, "shares_within_0.3_eV_of_the_conduction_band_bottom_percent": {"Zr 4d": 81, "F 2p": 13, "Ba 5d": 1, "the rest": 4}, "shares_of_the_highest_filled_state_percent": {"F 2p": 99}, "shares_of_the_lowest_empty_state_percent": {"Zr 4d": 79, "F 2p": 12, "Ba 5d": 3, "the rest": 6}}, "ground_state": {"method": "r²SCAN", "program": "our DFT code", "energy_above_hull_meV_per_atom": 0, "magnetic_order": "none"}, "notes_on_the_results": {"notes": ["The highest energy at which Ba 5p holds most of the states is −8.23 eV, and the next band begins 4.95 eV above that."]}, "run_times": {"this_property": ["Our DFT code, r²SCAN single point with density of states, 2 runs (40 atoms, 45 k-points, 300-point k-mesh for the density of states): 81 to 83 s each on 16 vCPUs (AMD EPYC).", "Of these, the runs added for the analysis of the shells (methods run: r²SCAN) used 22 vCPU-minutes.", "Of these, the runs added for the analysis of the band edges (methods run: r²SCAN) used 22 vCPU-minutes.", "A calculation may also rest on runs that weren't added for it."]}}